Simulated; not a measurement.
{"formula": "FeCu6Zn12", "space_group": "R-3", "property": "relaxed structure and formation energy", "method": {"name": "r²SCAN", "program": "dft", "known_error": "On magnetic metals in our tests, it missed measured formation enthalpies by 0.08 eV per atom and volumes by 2% on average. Its competing phases and elements may have used any of our builds. Put on one zero, their energies agreed within 0.13 meV per atom in nine of ten, but about one magnetic run in fifty ended in another state."}, "notes": ["A learned potential took the relaxation's first steps, and DFT finished it. No distortion of lower symmetry was looked for, except any that an order of spins or orbitals brings, so the crystal may be unstable against one.", "The hull is built from a list of measured and predicted phases of these elements, in the same method. Most of those were relaxed by a learned potential and then loosely by DFT, which in a few left the potential's cell as it was.", "In our tests the cohesive energies of 22 transition metals missed by 0.4 eV per atom on average, and a compound carries its elements' errors in proportion.", "The states at the Fermi level are averaged over about 0.1 eV.", "A label such as Zn1 counts that element's sites, in the structure's order.", "The formation energy is relative to ferromagnetic bcc Fe, fcc Cu and hcp Zn.", "Our list of phases has no other structure of this formula, so none was compared.", "r²SCAN puts the magnetic metals Cr, Fe and Co too low in energy beside many of their compounds, so one that has been made can seem unstable, most of all where that element is among its competing phases. In our tests, the formation energies of CoSb, Co₂P, Zr₂Co, HfCo₂, FeGe, FeSi and Cr₃Si lay about 0.1 to 0.2 eV per atom above measured ones, but those of Pt's alloys with Cr or Fe (CrPt₃, FePt, FePt₃ and Fe₃Pt) lay about as far below.", "r²SCAN can give a metal moments that are too large, or that the real one lacks, and can choose the wrong order."], "caution": "Some of these results are doubtful; see the notes after them.", "structure": {"cell": {"a": 8.868, "c": 11.044}, "sites": [["Fe", "3a", 0, 0, 0], ["Cu", "18f", 0.0244, 0.4363, 0.7025], ["Zn", "18f", 0.0324, 0.1863, 0.8132], ["Zn", "18f", 0.0612, 0.8454, 0.4132]], "relaxed_in": "r²SCAN", "before_relaxation": {"source": "a calculated one from the Alexandria database", "space_group": "R-3", "cell": {"a": 9.009, "c": 11.177}, "sites": [["Fe", "3a", 0, 0, 0], ["Cu", "18f", 0.0247, 0.4358, 0.702], ["Zn", "18f", 0.032, 0.1853, 0.8146], ["Zn", "18f", 0.0606, 0.8476, 0.412]]}}, "values": {"formation_energy_eV_per_atom": -0.06, "energy_above_hull_meV_per_atom": 50, "cohesive_energy_eV_per_atom": 2.46, "band_gap_eV": 0.0, "states_at_fermi_level_per_eV_per_atom": 0.27, "unenhanced_sommerfeld_coefficient_mJ_per_K2_per_mol_of_atoms": 0.65, "density_g_per_cm3": 8.09, "volume_Å3_per_atom": 13.2, "magnetic_order": "antiferromagnetic", "kind_of_order_is_decided_in_this_method": true, "net_moment_μB_per_formula_unit": 0.0, "dimensions_of_bonding": 3, "is_polar": false, "nearest_neighbours_Å": {"Fe–Cu": 2.5, "Cu–Zn": 2.51, "Zn–Zn": 2.54}, "neighbours": {"Fe": "6 Cu at 2.50 Å and 6 Zn at 2.57 Å [icosahedron]", "Cu": "1 Fe at 2.50 Å, 9 Zn at 2.51 to 2.83 Å and 2 Cu at 2.59 Å [distorted icosahedron]", "Zn1": "6 Zn at 2.54 to 3.00 Å, 5 Cu at 2.56 to 2.83 Å and 1 Fe at 2.57 Å", "Zn2": "4 Cu at 2.51 to 2.65 Å and 8 Zn at 2.57 to 3.00 Å"}, "lowest_mixture_of_other_formulas": [{"formula": "Cu17Zn35", "space_group": "P1", "share_of_atoms": 0.842, "formation_energy_eV_per_atom": -0.115, "structure_is_from": "the Materials Project"}, {"formula": "Cu5Zn8", "space_group": "I-43m", "share_of_atoms": 0.105, "formation_energy_eV_per_atom": -0.126, "structure_is_from": "the Materials Project"}, {"formula": "Fe", "share_of_atoms": 0.053}], "energy_above_that_mixture_meV_per_atom": 50}, "notes_on_the_results": {"notes": ["In its magnetic order, a distortion strains the crystal by up to 0.3% and shifts atoms by up to 0.01 Å, which is averaged out in the structure that is given."]}, "run_times": {"relaxation_and_ground_state": ["The learned potential PET-OMat, first guess at the structure, which DFT may not use (19 atoms): 8 s on 4 vCPUs (Intel Xeon).", "r²SCAN single point, 2 runs (19 atoms): 12 s (50 k-points, spin-polarised) and 14 s (128 k-points, light settings) on 4 vCPUs.", "r²SCAN single point, 8 runs (spin-polarised): from 14 s (19 atoms, 128 k-points, light settings) to 2.9 min (76 atoms, 32 k-points, light settings) on 16 vCPUs, summing to 9.2 min.", "r²SCAN relaxation, 4 runs (spin-polarised): from 32 s (19 atoms, 175 k-points, 6 steps) to 9.1 min (38 atoms, 216 k-points, 4 steps) on 16 vCPUs, summing to 12 min.", "r²SCAN single point with band energies (38 atoms, 216 k-points, bands at 250 k-points, spin-polarised): 7.0 min on 16 vCPUs (Intel Xeon).", "Together these used 7.4 vCPU-hours."]}}